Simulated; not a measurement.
{"formula": "Cu3AsSe2S2", "space_group": "Fmm2", "property": "quasiparticle band gap", "method": {"name": "G₀W₀ from HSE06, without phonons or spin–orbit coupling", "program": "dft", "known_error": ""}, "notes": ["The remaining notes are on the crystal's structure and ground state.", "r²SCAN puts Cu's and Ag's filled d levels too high, so such a compound's gap is typically 0.6 to 1.1 eV too narrow, and can close."], "structure": {"cell": {"a": 7.592, "b": 7.703, "c": 10.787}, "sites": [["Cu", "4a", 0, 0, 0], ["Cu", "8b", 0.25, 0.25, 0.2241], ["As", "4a", 0, 0, 0.4894], ["Se", "8c", 0, 0.245, 0.8598], ["S", "8d", 0.2529, 0, 0.1151]], "relaxed_in": "r²SCAN", "starting_structure": "a calculated one from the Open Quantum Materials Database"}, "values": {"band_gap_eV": null}, "ground_state": {"method": "r²SCAN", "program": "dft", "energy_above_hull_meV_per_atom": 28, "band_gap_eV": 0.0, "magnetic_order": "none"}, "notes_on_the_results": {"notes": ["G₀W₀ gives no result, since HSE06 leaves this crystal with no gap, or one under 0.1 eV, and so would screen it as a metal."]}, "run_times": {"this_property": ["HSE06 ground state for G₀W₀, with its SCF unconverged (8 atoms, 32 k-points): 53 s on 4 vCPUs (AMD EPYC).", "HSE06 ground state for G₀W₀, unfinished (8 atoms, 32 k-points): 95 s on 4 vCPUs (AMD EPYC).", "Together these used 9.9 vCPU-minutes."]}}